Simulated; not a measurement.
{"formula": "TiNb5C4", "space_group": "C2/m", "property": "phonon-limited electrical resistivity", "method": {"name": "Harmonic phonons and their coupling to the electrons by linear response in r²SCAN, without spin–orbit coupling, and then the Boltzmann equation, whose result our own script scales to the converged plasma energy", "program": "dft", "known_error": "In our tests it gave 0.35 to 1.6 times the measured resistivities of 37 compounds, and typically 0.85 times."}, "notes": ["The mesh of phonons stands for a supercell 11 Å wide. The electrons' smearing of 0.4 eV, with which the phonons were calculated, can hide a weak charge-density wave. For the sums over the Fermi surface, the phonons and their coupling were interpolated onto a much denser mesh.", "The resistivity that is given without an axis is the inverse of the conductivity's mean over directions, the mean free path is a mean too, and the plasma energy a root mean square.", "The mean free path isn't scaled to the converged plasma energy, and its convergence with the mesh for the Fermi surface wasn't checked. With an eighth of the points on the mesh for the Fermi surface, the resistivity comes out within 1%, and the wire's differs by under 1%. The full mesh's density of states is within 3% of the converged one. The phonons' own mesh wasn't refined. At q = (0, 0, 0.5), q = (0.5, 0.5, 0), q = (0.5, 0.5, −0.5) and q = (1, 0, 0) in the reciprocal axes of the cell that is given, where a distortion would double the primitive cell, the phonons are merely interpolated, so an instability there could be missed.", "In our tests on 20 superconductors, λ in r²SCAN was typically 1.5 times the value inferred from experiment."], "values": {"resistivity_300K_microohm_cm": 40, "principal_resistivity_300K_microohm_cm": [27, 41, 74], "directions_of_principal_resistivity": ["along b", "at 1° to c", "at 13° to a"], "resistivity_rise_300K_percent_per_K": 0.43, "resistivity_77K_microohm_cm": 4.4, "resistivity_of_8nm_wire_along_best_of_three_axes_300K_microohm_cm": 43, "current_weighted_mean_free_path_300K_nm": 5.8, "drude_lifetime_300K_fs": 13, "electronic_thermal_conductivity_by_wiedemann_franz_300K_W_per_m_K": 18, "plasma_energy_eV": 3.1, "principal_plasma_energy_eV": [2.2, 3.2, 3.7], "directions_of_principal_plasma_energy": ["at 11° to a", "at 2° to c", "along b"], "root_mean_square_fermi_speed_1e6_m_per_s": 0.36, "states_of_both_spins_at_fermi_level_per_eV_per_atom": 0.37, "electron_phonon_coupling_lambda": 0.35, "transport_electron_phonon_coupling": 0.37, "phonon_energy_below_which_half_of_the_transport_coupling_lies_meV": 24, "phonon_energy_below_which_half_of_the_resistivity_at_77K_lies_meV": 19}, "structure": {"cell": {"a": 13.643, "b": 3.117, "c": 6.23, "beta": 103.93}, "sites": [["Ti", "2a", 0, 0, 0], ["Nb", "2c", 0, 0, 0.5], ["Nb", "4i", 0.3346, 0, 0.6752], ["Nb", "4i", 0.3356, 0, 0.1557], ["C", "4i", 0.1654, 0, 0.0855], ["C", "4i", 0.497, 0, 0.7507]], "relaxed_in": "r²SCAN", "starting_structure": "a calculated one from the Alexandria database"}, "ground_state": {"method": "r²SCAN", "program": "dft", "energy_above_hull_meV_per_atom": 46, "magnetic_order": "none"}, "notes_on_the_results": {"notes": ["In μΩ cm, the resistivity is 1207 times the transport coupling, λ_tr, over the square of the plasma energy in eV, times 0.84 for how fully 300 K excites the phonons, and times 1.00 for the rest: the current favours the states that scatter least, and the bands change within kT of the Fermi level. The rise with temperature and the value at 77 K are by Ziman's formula, which at 77 K lay 10 to 80% above the full Boltzmann equation in our tests.", "The wire is a square one along b, the best of three directions at right angles, whose walls scatter every electron diffusely. Wires in other directions may differ: in our two tests on cubic metals, they gave up to 7% more in NiAl, and about twice as much in ReO₃."]}, "run_times": {"this_property": ["r²SCAN single point, 2 runs (10 atoms): 7 s (80 k-points) and 30 s (756 k-points) on 4 vCPUs (Intel Xeon).", "r²SCAN relaxation (10 atoms, 288 k-points, 3 steps): 14 s on 4 vCPUs (AMD EPYC 9R45).", "r²SCAN DFPT electron–phonon coupling with its ground state, Boltzmann resistivity and Eliashberg equations (10 atoms, 270 k-points, 10-point q-mesh, 5,120-point fine k- and q-mesh): 51 min on 60 vCPUs (Intel Xeon).", "Together these used 51 vCPU-hours."]}}